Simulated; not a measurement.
{"property": "energy of a planar fault", "host": "Ru", "host_structure": "hcp", "fault": "I1 stacking fault on (0 0 0 1)", "series": ["The I1 stacking fault on (0 0 0 1) in hcp crystals", "Planar faults in hcp Ru"], "definition": "The energy is the excess over the perfect crystal, for each unit of the fault's area.", "method": "r²SCAN, with plane waves and PAW, in a periodic cell of 11 atoms with no vacuum, and one fault in its 23 Å. The stacking defines the structure, so none was searched for. The atoms and the cell relaxed along the normal, keeping the threefold symmetry. The plane waves faded out smoothly about a cutoff of 450 eV, with Gaussian smearing of 0.2 eV, and energies are taken to zero width. It was relaxed on 23×23×3 (generalised) k-points, and its energy is on 41×41×5 (generalised). The DFT code's search for lower electronic states ran on each final structure, and included magnetic ones. PBEsol, RPBE and LDA repeated it as single points on r²SCAN's structures, at 360, 360 and 360 eV. The structures were scaled by 0.996 for PBEsol, 1.011 for RPBE and 0.990 for LDA, which brings the pure host to that functional's own volume. There is no spin–orbit coupling, and no vibration or temperature. Neighbours are listed out to 3.22 Å, or to 1.22 times the nearest one's distance if that is more.", "known_errors": "Against measured intrinsic faults in eight fcc metals, three of them from compilations, the median error was 7% (11 mJ/m²) in r²SCAN, 9% in PBEsol and 21% in RPBE. Other stackings weren't checked, nor any hcp metal but Co. Cells half as long again moved 14 faults' energies by 1.2 mJ/m² (0.5%) on average, and at most by 9 (2.5%). A metal's expansion is an estimate, corrected by the finer mesh's stress and a guessed stiffness, and can differ by 0.05 Å from its relaxed structure's.", "fault_energy_mJ_per_m2": {"r2SCAN": 353, "PBEsol": 348, "RPBE": 311, "LDA": 359}, "agreement": "The methods agree on the sign. They span 48, or 14% of their mean size.", "at_the_fault_r2SCAN": {"energy_for_each_cell_of_the_plane_meV": 139.6, "area_of_that_cell_ang2": 6.33, "on_the_coarser_mesh_mJ_per_m2": 358, "expansion_along_the_normal_ang": 0.04, "before_relaxing_mJ_per_m2": 404, "layers_by_cubic_or_hexagonal_stacking": "hhhhhchhhhh", "nearest_inequivalent_atoms": [{"element": "Ru", "height_ang": -4.28, "stacking": "hexagonal", "neighbours_ang": "3 Ru at 2.622, 3 Ru at 2.643, 6 Ru at 2.704", "bader_charge_e": 0.01}, {"element": "Ru", "height_ang": -2.17, "stacking": "hexagonal", "neighbours_ang": "3 Ru at 2.622, 3 Ru at 2.673, 6 Ru at 2.704", "bader_charge_e": 0.0}, {"element": "Ru", "height_ang": 0.0, "stacking": "cubic", "neighbours_ang": "6 Ru at 2.673, 6 Ru at 2.704", "bader_charge_e": -0.01}]}, "perfect_crystal_r2SCAN": {"space_group": "P6_3/mmc (194)", "unstrained_cell_to_which_the_indices_refer": {"a_ang": 2.704, "b_ang": 2.704, "c_ang": 4.263, "alpha": 90.0, "beta": 90.0, "gamma": 120.0}, "bulk_modulus_at_fixed_shape_and_sites_GPa": 338, "atoms": [{"element": "Ru", "neighbours_ang": "6 Ru at 2.642, 6 Ru at 2.704", "bader_charge_e": 0.0}]}, "structure_r2SCAN": {"space_group": "R-3m (166)", "cell_ang": [[2.704, 0.0, 0.0], [1.352, 2.342, 0.0], [-1.352, 0.781, 23.483]], "atoms_ang": ["Ru 0.000 0.000 -0.021", "Ru 1.352 0.781 2.108", "Ru 1.352 2.342 4.248", "Ru 1.352 0.781 6.381", "Ru 1.352 2.342 8.487", "Ru 1.352 0.781 10.656", "Ru 0.000 1.561 12.826", "Ru 1.352 0.781 14.932", "Ru 0.000 1.561 17.065", "Ru 1.352 0.781 19.204", "Ru 0.000 1.561 21.334"]}, "run_times": ["r²SCAN relaxation of the perfect crystal, in the DFT code (2 atoms): 19 s on 8 vCPUs (AMD EPYC).", "r²SCAN relaxation of a fault, with single points of it and of the perfect crystal, in the DFT code (11 atoms): 214 s on 16 vCPUs (AMD EPYC).", "PBEsol search for the perfect crystal's volume, in the DFT code (2 atoms): 7 s on 8 vCPUs (AMD EPYC).", "PBEsol single points on r²SCAN's structures, in the DFT code (11 atoms): 69 s on 16 vCPUs (AMD EPYC).", "RPBE search for the perfect crystal's volume, in the DFT code (2 atoms): 9 s on 8 vCPUs (AMD EPYC).", "RPBE single points on r²SCAN's structures, in the DFT code (11 atoms): 71 s on 16 vCPUs (AMD EPYC).", "LDA search for the perfect crystal's volume, in the DFT code (2 atoms): 7 s on 8 vCPUs (AMD EPYC).", "LDA single points on r²SCAN's structures, in the DFT code (11 atoms): 74 s on 16 vCPUs (AMD EPYC)."]}